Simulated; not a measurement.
{"formula": "CaScO(AsO4)", "space_group": "C2/c", "property": "relaxed structure and formation energy", "method": {"name": "r²SCAN", "program": "dft", "known_error": "On oxides and halides in our tests, it missed measured formation enthalpies by 0.07 eV per atom and volumes by 1% on average. Its competing phases and elements may have used any of our builds. Put on one zero, their energies agreed within 0.13 meV per atom in nine of ten, but about one magnetic run in fifty ended in another state."}, "notes": ["A learned potential took the relaxation's first steps, and DFT finished it. No distortion of lower symmetry was looked for, except any that an order of spins or orbitals brings, so the crystal may be unstable against one.", "The hull is built from a list of measured and predicted phases of these elements, in the same method. Most of those were relaxed by a learned potential and then loosely by DFT, which in a few left the potential's cell as it was.", "In our tests the cohesive energies of 22 transition metals missed by 0.4 eV per atom on average, and a compound carries its elements' errors in proportion.", "A label such as O1 counts that element's sites, in the structure's order.", "Our list of phases has no other structure of this formula, so none was compared.", "The gap in r²SCAN is typically 20 to 30% too narrow, by our tests."], "caution": "Some of these results are doubtful; see the notes after them.", "values": {"formation_energy_eV_per_atom": -2.75, "energy_above_hull_meV_per_atom": 24, "cohesive_energy_eV_per_atom": 5.65, "band_gap_eV": 3.68, "gap_is_direct": true, "least_direct_gap_eV": 3.68, "density_g_per_cm3": 3.83, "volume_Å3_per_atom": 13.0, "magnetic_order": "none", "dimensions_of_bonding": 3, "is_polar": false, "nearest_neighbours_Å": {"As–O": 1.69, "Sc–O": 1.97, "Ca–O": 2.17}, "neighbours": {"Ca": "7 O (1 at 2.17 and 6 at 2.48 to 2.70 Å) [2 more O at 3.21 Å]", "Sc": "6 O (2 at 1.97, 2 at 2.17 and 2 at 2.20 Å) [ScO₆ octahedron, uneven bonds, angles 84 to 96°]", "As": "4 O (2 at 1.69 and 2 at 1.70 Å) [AsO₄ tetrahedron, angles 104 to 114°]", "O1": "2 Sc at 1.97 Å (134° apart) and 1 Ca at 2.17 Å", "O2": "1 As at 1.70 Å, 1 Sc at 2.20 Å (As–O–Sc 125°) and 2 Ca at 2.48 and 2.70 Å", "O3": "1 As at 1.69 Å, 1 Sc at 2.17 Å (As–O–Sc 135°) and 1 Ca at 2.54 Å"}, "shortest_distances_of_other_pairs_Å": {"Ca–Sc": 3.45, "Sc–Sc": 3.62}, "lowest_mixture_of_other_formulas": [{"formula": "Ca3(AsO4)2", "space_group": "R3", "share_of_atoms": 0.542, "formation_energy_eV_per_atom": -2.496, "structure_is_from": "the Materials Project"}, {"formula": "ScAsO4", "space_group": "I4_1/amd", "share_of_atoms": 0.25, "formation_energy_eV_per_atom": -2.471, "structure_is_from": "the Materials Project"}, {"formula": "Sc2O3", "space_group": "Ia-3", "share_of_atoms": 0.208, "formation_energy_eV_per_atom": -3.857, "structure_is_from": "the Materials Project"}], "energy_above_that_mixture_meV_per_atom": 24}, "structure": {"cell": {"a": 6.837, "b": 9.097, "c": 7.242, "beta": 112.54}, "sites": [["Ca", "4e", 0, 0.3233, 0.25], ["Sc", "4a", 0, 0, 0], ["As", "4e", 0, 0.6745, 0.25], ["O", "4e", 0, 0.0846, 0.25], ["O", "8f", 0.1122, 0.2187, 0.6254], ["O", "8f", 0.1711, 0.4393, 0.9204]], "relaxed_in": "r²SCAN", "before_relaxation": {"source": "a calculated one from the Alexandria database", "space_group": "C2/c", "cell": {"a": 6.96, "b": 9.193, "c": 7.334, "beta": 112.81}, "sites": [["Ca", "4e", 0, 0.3209, 0.25], ["Sc", "4a", 0, 0, 0], ["As", "4e", 0, 0.673, 0.25], ["O", "4e", 0, 0.083, 0.25], ["O", "8f", 0.1098, 0.2197, 0.622], ["O", "8f", 0.1728, 0.4425, 0.9197]]}}, "notes_on_the_results": {"notes": ["In a separate calculation of its elastic constants at 0 K, a strain lowered the structure's energy, so it came out mechanically unstable. These values are for it undistorted.", "Through its 7 O, Ca shares edges with 2 Ca, 4 Sc and 1 As, and corners with 4 As. Through its 6 O, Sc shares edges with 4 Ca, and corners with 2 Sc (Sc–O–Sc 134°) and 4 As. Through its 4 O, As shares an edge with 1 Ca, and corners with 4 Ca and 4 Sc.", "The formation energy is relative to fcc Ca, hcp Sc (ferromagnetic in r²SCAN, unlike the real metal; the moments lower that metal by about 40 meV per Sc atom), black As (not its usual form) and O₂ molecules.", "No moments survive from a start with parallel spins.", "The band gap is direct, at Γ."]}, "run_times": {"relaxation_and_ground_state": ["The learned potential PET-MAD, first guess at the structure, which DFT may not use (16 atoms): 9 s on 4 vCPUs (AMD EPYC).", "r²SCAN single point (16 atoms, 48 k-points, spin-polarised): 14 s on 4 vCPUs (AMD EPYC).", "r²SCAN single point (16 atoms, 192 k-points): 12 s on 16 vCPUs (AMD EPYC).", "r²SCAN relaxation (16 atoms, 48 k-points, 5 steps): 9 s on 16 vCPUs (AMD EPYC).", "r²SCAN single point with band energies (16 atoms, 48 k-points, bands at 116 k-points): 11 s on 16 vCPUs (AMD EPYC).", "r²SCAN single point with band energies (16 atoms, 48 k-points, bands at 5 k-points): 9 s on 4 vCPUs (AMD EPYC).", "Together these used 11 vCPU-minutes."]}}